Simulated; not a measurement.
{"formula": "Dy2MgGe2", "space_group": "P4/mbm", "property": "Bader charges", "method": {"name": "r²SCAN, with Bader's analysis of the density", "program": "our DFT code", "known_error": "In our tests on ten compounds of lanthanides with 4f in the core, our DFT code's charge on the lanthanide was 0.03 to 0.08 e higher than VASP's, and no other element's differed by more."}, "notes": ["A Bader charge is not an oxidation state: in a salt it's usually smaller, and in an alloy it also counts how the atoms share the space.", "Our own script averages the atoms' charges, and gives any maximum of the density on a bond between two like atoms of a non-metal or metalloid to those atoms.", "Electrons between the atoms, as in an electride, count as an atom's unless the density has a maximum there.", "The remaining notes are on the crystal's structure and ground state.", "Dy is calculated as trivalent, with its 4f electrons held in the core, so their moment and levels are left out. Its PAW file is pslibrary's, regenerated with an added f projector that was set by agreement with VASP."], "values": {"mean_charges_e": {"Dy": 1.39, "Mg": 1.01, "Ge": -1.89}, "mean_basin_volumes_Å3": {"Dy": 18.8, "Mg": 12.2, "Ge": 30.4}}, "structure": {"cell": {"a": 7.241, "c": 4.223}, "sites": [["Dy", "4g", 0.1779, 0.6779, 0], ["Mg", "2b", 0, 0, 0.5], ["Ge", "4h", 0.3774, 0.8774, 0.5]], "relaxed_in": "r²SCAN", "starting_structure": "a calculated one from the Materials Project"}, "ground_state": {"method": "r²SCAN", "program": "our DFT code", "energy_above_hull_meV_per_atom": 0, "magnetic_order_without_4f_moments": "none"}, "run_times": {"this_property": ["Our DFT code, r²SCAN single point with Bader charges (10 atoms, 384 k-points): 28 s on 4 vCPUs (AMD EPYC)."]}}